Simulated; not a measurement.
{"formula": "Sr2CePtO6", "space_group": "P2_1/c", "property": "effective masses", "method": {"name": "r²SCAN without spin–orbit coupling or phonons, as the bare bands' conductivity masses, averaged over each edge's carriers at 300 K", "program": "The DFT code and BoltzTraP2 26.3.1"}, "notes": ["A carrier's mass is the harmonic mean over directions.", "The distance to the next band is the least at one k-point, among the states within 0.1 eV of the edge.", "Spin–orbit coupling on its heavy atoms can change the masses markedly.", "Values are capped at 50 mₑ. A heavier mass is only rough, and the interpolation's noise can make it far too light.", "Coordinates of k are in the reciprocal axes of the conventional cell.", "The remaining notes are on the crystal's structure and ground state.", "In our tests on compounds of Rh, Ir, Pd, Pt or Au with oxygen or a halogen, the gap in r²SCAN was typically 30 to 50% narrower than HSE06's, which may itself be too wide.", "With spin–orbit coupling a gap in r²SCAN is usually too narrow, so it needn't be nearer the real one than the gap without."], "caution": "Some of these results are doubtful; see the notes after them.", "values": {"electron_mass_mₑ": "over 50", "electron_masses_by_direction_mₑ": {"at 9° from a": "over 50", "along b": "over 50", "at 9° from the normal to the ab plane": "over 50"}, "electron_density_of_states_mass_mₑ": 46, "effective_density_of_conduction_states_at_300_K_per_cm3": 7.7e+21, "conduction_bottom_at": "zone-boundary point k = (0.5, 0, 0)", "distance_to_the_next_conduction_band_eV": 0.0, "hole_mass_mₑ": 2.6, "hole_masses_by_direction_mₑ": {"at 3° from the normal to the ab plane": 2.2, "along b": 2.7, "at 3° from a": 2.9}, "hole_density_of_states_mass_mₑ": 5.7, "effective_density_of_valence_states_at_300_K_per_cm3": 3.4e+20, "valence_top_at": "zone-boundary point k = (0.5, 0.5, −0.5)", "distance_to_the_next_valence_band_eV": 0.0}, "structure": {"cell": {"a": 5.831, "b": 5.87, "c": 10.063, "beta": 124.91}, "sites": [["Sr", "4e", 0.2611, 0.0368, 0.7519], ["Ce", "2a", 0, 0, 0], ["Pt", "2d", 0.5, 0, 0.5], ["O", "4e", 0.1867, 0.0184, 0.2626], ["O", "4e", 0.2666, 0.7028, 0.0404], ["O", "4e", 0.3401, 0.2246, 0.0397]], "relaxed_in": "r²SCAN", "starting_structure": "a calculated one from the Alexandria database"}, "ground_state": {"method": "r²SCAN", "program": "dft", "energy_above_hull_meV_per_atom": 0, "magnetic_order": "none"}, "notes_on_the_results": {"notes": ["Electrons, whose edge lies at the zone-boundary point k = (0.5, 0, 0): 450 mₑ at 9° from a, 970 along b and 1700 at 9° from the normal to the ab plane, with a harmonic mean of 780. Their density-of-states mass, with all bands and valleys, is 45.6 mₑ. At the edge's own wavevector, the next band lies 0.01 eV higher. Among the states within 0.1 eV of the edge, that vertical distance falls to zero.", "Two bands meet at the valence top, to within 5 meV.", "HSE06 puts the conduction bottom at zone-boundary point k = (0.5, 0, −0.5), so the electrons' masses may differ from these.", "The gap of these bands, 1.65 eV, is well under HSE06's with spin–orbit coupling, 3.01, so their edges may be other states than the real ones, or have other shapes.", "The conduction band may be cerium's 4f, which r²SCAN misplaces."], "on_the_method": {"known_error": "We have no test on bands as narrow as its electrons', whose masses depend strongly on the functional, and whose real carriers often hop as small polarons."}}, "run_times": {"this_property": ["r²SCAN single point with band energies, 5 runs (20 atoms, 36 k-points): from 13 s (bands at 63 k-points) to 40 s (bands at 320 k-points) on 16 vCPUs, summing to 2.2 min.", "BoltzTraP2, band interpolation and Boltzmann transport (20 atoms, 18 bands, 583 irreducible k-points): 8 s on 4 vCPUs (Intel Xeon).", "Together these used 36 vCPU-minutes."]}}